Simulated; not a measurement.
{"formula": "ZrSiO4", "space_group": "I4_1/amd", "property": "a dopant's or impurity's charge states, levels and formation energy", "of": {"defect": "F on O's site"}, "series": ["Guests on O's site in ZrSiO4 (I4_1/amd)", "F on O's site in different crystals"], "results": {"r²SCAN": {"method": {"name": "r²SCAN supercell at one k-point, searched from several starting structures in PBEsol, corrected for its size, and set against HSE06's band edges, with the energies of the states that are stable or nearly so from a larger supercell of 252 atoms", "program": "VASP 6.6.1 for the supercells and the alignment of the band edges, and our DFT code for the host's permittivities, gap in HSE06 and competing phases, with our own scripts for the search, the relaxations and the size correction", "known_error": "As it's run here, 16 levels of single donors were 0.12 eV from measured ones on average, or 39% of their mean depth. It gave no value for 4 more, which may be the harder ones. The tests of the method as it's run here weren't blind: the calculation, and our rules for which values count, were refined after results on those cases had been seen, though nothing was fitted to them. With earlier builds and no larger supercell, a blind test missed our pass mark on 20 donors, whose depths were 0.15 eV from measured ones on average (75% of the mean depth). Formation energies were checked only for 8 interstitial 3d metals in Si, and were 0.43 eV (16%) from measured ones on average, and mostly too low.", "formation_energies": "They are VASP's, all lowered by 0.10 eV, which is our DFT code's difference from it on single points at a charge of +1, each with its own elements. That is because VASP's PAW files here are lighter."}, "values": {"host_band_gap_in_HSE06_eV": 6.45, "stable_charges": [1, 0, -1], "transition_levels": [{"charges": "+1/0", "rests_on": "the carrier's orbital in the distorted cell without it, which avoids self-interaction", "above_valence_band_eV": 5.28, "below_conduction_band_eV": 1.17, "kind": "electron localised at the defect"}, {"charges": "0/-1", "above_valence_band_eV": null, "below_conduction_band_eV": null}], "formation_energy_with_fermi_level_at_valence_band_top_eV": {"+1": -3.31, "0": 1.97, "-1": 7.49}, "formation_energy_with_fermi_level_in_mid_gap_eV": -0.09, "growth_for_these_energies": {"favours_the_defect": "most", "chemical_potentials_from_elements_at_0_K_eV": {"F": -4.46, "O": -4.53}, "in_equilibrium_with": ["elemental Si", "solid ZrF₄ from the Materials Project"]}, "unpaired_electrons": {"+1": 0, "0": 1, "-1": 0}, "capture_of_a_carrier": {"charge_before": 0, "captures": "hole", "zero_phonon_line_eV": 5.28, "relaxation_energy_eV": 0.82, "mean_phonon_energy_meV": 92, "huang_rhys_factor": 8.9, "classical_barrier_to_nonradiative_capture_eV": 6.12, "emission_peak_if_radiative_eV": 4.47, "emission_width_at_300_K_eV": 0.66}}, "bader_charges": {"method": "Bader's partition of r²SCAN's density in our DFT code, on VASP's structures and spins, in units of e. They are usually much smaller than formal charges.", "by_the_cell's_charge": {"+1": {"guest": -0.88, "atom_that_it_replaces": -1.52, "nearest_neighbours": [{"element": "Zr", "count": 2, "mean_charge": 2.77, "in_the_perfect_crystal": 2.77}, {"element": "Si", "count": 1, "mean_charge": 3.33, "in_the_perfect_crystal": 3.32}]}, "−1": {"guest": -0.77, "atom_that_it_replaces": -1.52, "nearest_neighbours": [{"element": "Zr", "count": 2, "mean_charge": 2.78, "in_the_perfect_crystal": 2.77}, {"element": "O", "count": 2, "mean_charge": -1.53, "in_the_perfect_crystal": -1.52}]}}}, "second_code": {"method": "Our DFT code repeated the stable states in r²SCAN as single points on VASP's structures and spins, with its own PAW files and its own energies of the elements. It then searched each for a lower electronic state, with the spin free and the atoms held. The structures, the band edges, any change in a larger supercell and any hydrogen-like estimate are taken from the first calculation, so those aren't checked. For a localised carrier only the closed shell at its structure was repeated, since its energy is taken from that.", "levels_above_valence_band": {"(+1/0)": {"VASP_eV": 5.28, "dft_eV": 5.28, "difference_as_percent_of_the_gap": 0.0}}, "formation_energy_from_the_elements_in_mid_gap": {"VASP_eV": 0.09, "dft_eV": -0.02}, "search_by_charge": {"+1": "It found no state more than 0.05 eV lower.", "−1": "It found no state more than 0.05 eV lower."}}}, "HSE06": {"method": {"name": "HSE06 supercell at one k-point, with the atoms relaxed from where r²SCAN left them after a search in PBEsol, and corrected for its size, with r²SCAN's changes of energy in a larger supercell of 252 atoms", "program": "Our DFT code, after the semilocal runs in VASP 6.6.1, with our own scripts for the search, the relaxations and the size correction", "known_error": "As it's run here, 19 levels of single donors were 0.10 eV from measured ones on average, or 32% of their mean depth. It gave no value for 1 more, which may be the harder ones. The tests of the method as it's run here weren't blind: the calculation, and our rules for which values count, were refined after results on those cases had been seen, though nothing was fitted to them. With an earlier build of VASP, no larger supercell and the atoms held, a blind test missed our pass mark on 20 donors, whose depths were 0.13 eV from measured ones on average (59% of the mean depth)."}, "values": {"host_band_gap_eV": 6.46, "stable_charges": [1, -1], "transition_levels": [{"charges": "+1/-1", "above_valence_band_eV": 5.43, "below_conduction_band_eV": 1.02}]}}, "DD-RSH-CAM": {"method": {"name": "DD-RSH-CAM supercell at one k-point, with the atoms relaxed from where r²SCAN left them after a search in PBEsol, and corrected for its size, with r²SCAN's changes of energy in a larger supercell of 252 atoms", "program": "Our DFT code, after the semilocal runs in VASP 6.6.1, with our own scripts for the search, the relaxations and the size correction", "known_error": "As it's run here, 20 levels of single donors were 0.15 eV from measured ones on average, or 50% of their mean depth, and mostly too deep. The tests of the method as it's run here weren't blind: the calculation, and our rules for which values count, were refined after results on those cases had been seen, though nothing was fitted to them. With an earlier build of VASP, no larger supercell and the atoms held, a blind test missed our pass mark on 17 donors, whose depths were 0.19 eV from measured ones on average (79% of the mean depth)."}, "values": {"host_band_gap_eV": 8.0, "stable_charges": [1, -1], "transition_levels": [{"charges": "+1/-1", "above_valence_band_eV": 6.56, "below_conduction_band_eV": 1.44}]}}}, "agreement": "The functionals r²SCAN, HSE06 and DD-RSH-CAM agree that this defect can turn positive (a donor level) or negative (an acceptor level), but not on its charges: in r²SCAN it is stable at a charge of +1, 0 and −1; in HSE06 and DD-RSH-CAM at +1 and −1. A level counts here however deep it is, and needn't dope the crystal. The one level that can be compared is (+1/−1): HSE06 and DD-RSH-CAM put it 84% and 82% of the way up their gaps, and differ by 2% of the gap. Levels that aren't settled in r²SCAN are left out of this comparison, and may differ more. These results aren't independent: the hybrids start from r²SCAN's structures and spins, or from each other's, and try no other charge, and r²SCAN takes HSE06's band edges.", "formation_energy_from_the_elements_in_mid_gap": {"about": "The guest comes from its element at 0 K, and any atom that it replaces returns to its own, so no compound limits their chemical potentials. The Fermi level is in the middle of HSE06's gap, and each method has its own lowest charge there. The elements have r²SCAN's structures and magnetic orders in each method, but for weak moments and moves worth under 0.05 eV, and any change that r²SCAN found in a larger supercell is added in each. Unless it's noted otherwise, the r²SCAN and rev-vdW-DF2 values are VASP's, shifted by our DFT code's difference from it on single points in r²SCAN. The HSE06 value comes from the same code and supercells as its levels, with no dispersion forces. The rev-vdW-DF2 value comes from single points in VASP on r²SCAN's structures and spins, at each charge within 0.5 eV of the lowest in r²SCAN. HSE06's and rev-vdW-DF2's formation energies haven't been checked against measurements.", "r²SCAN": {"program": "VASP, shifted towards our DFT code", "charge": 1, "energy_eV": -0.02}, "HSE06": {"program": "our DFT code", "charge": 1, "energy_eV": -0.07, "by_charge_with_fermi_level_at_valence_band_top_eV": {"+1": -3.29, "−1": 7.58}}, "rev-vdW-DF2": {"program": "VASP, shifted towards our DFT code", "charge": 1, "energy_eV": 0.18}, "agreement": {"on_the_sign": "too near zero to tell", "spread_eV": 0.25}}, "explaining_quantities": {"about": "These are for the first supercell, and the charges that came out stable, except those whose energy is only an estimate. Each functional relaxes from the last one's structure, and stops once it's predicted to gain under 8 meV more (16 in r²SCAN, after its first step), so distances may be a few hundredths of an Å off its own minimum, or still the last one's. One k-point can split bonds that should be equal, by as much as 6% for a soft centre in a narrow gap, and so a splitting of that size doesn't show a real distortion. A guest's move off its site may be false too. Orbitals are Kohn–Sham ones at the supercell's one k-point, which misses the band edges, and count from that functional's own valence-band top with no correction for the cell's charge, so they aren't transition levels. The nearest atoms needn't all be bonded.", "host_band_edges_on_r²SCAN's_structure_with_the_mean_potentials_aligned": {"r²SCAN": {"valence_band_top_eV": 0.0, "conduction_band_bottom_eV": 5.23}, "HSE06": {"valence_band_top_eV": -0.82, "conduction_band_bottom_eV": 5.63}}, "host_static_permittivity_in_r²SCAN_principal_values": [11.9, 12.6, 12.6], "r²SCAN": {"moments_and_shares": "within VASP's atomic spheres", "nearest_atoms_of_the_replaced_atom_Å": {"Si": [1.62]}, "by_charge": {"+1": {"no_atom_moved_in_this_functional": true, "nearest_atoms_Å": {"Si": [1.68]}, "guest_off_its_site_Å": 0.15, "largest_move_of_a_host_atom_Å": 0.15, "the_cell's_moment_μB": 0, "highest_filled_orbital": {"eV": -0.04, "percent_on_the_guest": 0}, "lowest_empty_orbital": {"eV": 5.14, "percent_on_the_guest": 0}}, "0": {"nearest_atoms_Å": {"Si": [1.66]}, "guest_off_its_site_Å": 0.16, "largest_move_of_a_host_atom_Å": 0.17, "percent_of_the_trapped_carrier_on_the_guest": 1}, "-1": {"no_atom_moved_in_this_functional": true, "nearest_atoms_Å": {"Zr": [2.09, 2.24], "O": [2.42, 2.48]}, "guest_off_its_site_Å": 0.1, "largest_move_of_a_host_atom_Å": 1.06, "the_cell's_moment_μB": 0, "highest_filled_orbital": {"eV": 2.81, "percent_on_the_guest": 0}, "lowest_empty_orbital": {"eV": 5.23, "percent_on_the_guest": 0}}}}, "HSE06": {"moments_and_shares": "Hirshfeld's and Voronoi's, in our DFT code", "nearest_atoms_of_the_replaced_atom_Å": {"Si": [1.62]}, "by_charge": {"+1": {"nearest_atoms_Å": {"Si": [1.67]}, "guest_off_its_site_Å": 0.15, "largest_move_of_a_host_atom_Å": 0.15, "the_cell's_moment_μB": 0, "highest_filled_orbital": {"eV": -0.02, "percent_on_the_guest": 0}, "lowest_empty_orbital": {"eV": 6.43, "percent_on_the_guest": 2}}, "-1": {"nearest_atoms_Å": {"Zr": [2.07, 2.22], "O": [2.39, 2.5]}, "guest_off_its_site_Å": 0.14, "largest_move_of_a_host_atom_Å": 1.06, "the_cell's_moment_μB": 0, "highest_filled_orbital": {"eV": 3.11, "percent_on_the_guest": 0}, "lowest_empty_orbital": {"eV": 6.45, "percent_on_the_guest": 0}}}}, "DD-RSH-CAM": {"moments_and_shares": "Hirshfeld's and Voronoi's, in our DFT code", "nearest_atoms_of_the_replaced_atom_Å": {"Si": [1.62]}, "by_charge": {"+1": {"nearest_atoms_Å": {"Si": [1.65]}, "guest_off_its_site_Å": 0.18, "largest_move_of_a_host_atom_Å": 0.15, "the_cell's_moment_μB": 0, "highest_filled_orbital": {"eV": -0.03, "percent_on_the_guest": 0}, "lowest_empty_orbital": {"eV": 7.94, "percent_on_the_guest": 2}}, "-1": {"nearest_atoms_Å": {"Zr": [2.07, 2.2], "O": [2.39, 2.49]}, "guest_off_its_site_Å": 0.16, "largest_move_of_a_host_atom_Å": 1.07, "the_cell's_moment_μB": 0, "highest_filled_orbital": {"eV": 3.5, "percent_on_the_guest": 0}, "lowest_empty_orbital": {"eV": 7.97, "percent_on_the_guest": 0}}}}}, "structure": {"host": {"relaxed_in": "r²SCAN", "relaxed_by": "our DFT code", "origin_choice": 2, "cell": {"a": 6.623, "c": 5.988}, "sites": [["Zr", "4a", 0, 0.75, 0.125], ["Si", "4b", 0, 0.25, 0.375], ["O", "16h", 0, 0.066, 0.1958]], "starting_structure": "a measured one from the Crystallography Open Database"}, "defect_in_r²SCAN": {"supercell_vectors_Å": [[6.623, -6.623, 5.988], [6.623, 6.623, 5.988], [-6.623, -6.623, 5.988]], "the_16_nearest_atoms_from_the_guest_by_charge_Å": {"+1": [["Si", 0.0, 1.35, 1.0], ["Zr", 0.0, -2.23, -0.56], ["O", 0.0, 2.4, -0.2], ["Zr", 0.0, 1.27, -2.17], ["O", 0.0, -0.87, -2.42], ["O", -1.23, 1.23, 2.0], ["O", 1.23, 1.23, 2.0], ["O", 1.21, -2.1, 1.33], ["O", -1.21, -2.1, 1.33], ["O", -2.05, 1.18, -1.63], ["O", 2.05, 1.18, -1.63], ["O", -2.08, -2.09, -1.0], ["O", 2.08, -2.09, -1.0], ["Si", 0.0, -2.1, 2.43], ["O", -3.3, -0.01, 0.5], ["O", 3.3, -0.01, 0.5]], "0": [["Si", 0.0, 1.32, 1.0], ["Zr", 0.0, -2.22, -0.57], ["O", 0.0, 2.38, -0.2], ["Zr", 0.0, 1.22, -2.17], ["O", 0.0, -0.87, -2.48], ["O", -1.23, 1.21, 2.0], ["O", 1.23, 1.21, 2.0], ["O", -1.23, -2.14, 1.38], ["O", 1.23, -2.14, 1.38], ["O", -2.05, 1.14, -1.63], ["O", 2.06, 1.14, -1.63], ["O", -2.16, -2.15, -0.99], ["O", 2.16, -2.15, -0.99], ["Si", 0.0, -2.13, 2.43], ["O", -3.31, -0.04, 0.5], ["O", 3.31, -0.04, 0.5]], "-1": [["Zr", 0.0, -2.05, -0.36], ["Zr", 0.0, 1.28, -1.83], ["O", 0.0, -0.81, -2.28], ["O", 0.0, 2.48, -0.05], ["Si", 0.0, 2.26, 1.57], ["O", 1.21, -2.02, 1.56], ["O", -1.22, -2.02, 1.56], ["O", 2.09, 1.28, -1.42], ["O", -2.09, 1.28, -1.42], ["O", 1.22, 1.35, 2.26], ["O", -1.22, 1.36, 2.26], ["O", 2.08, -2.03, -0.78], ["O", -2.08, -2.03, -0.78], ["Si", 0.0, -2.04, 2.64], ["O", 3.3, 0.08, 0.73], ["O", -3.3, 0.08, 0.73]]}}}, "notes": {"on all the methods": ["Charges from +1 to −1 were calculated, in a supercell of 96 atoms whose images lie 11.1 Å apart. There, at one mean-value k-point, away from Γ, VASP relaxed 30 defect structures with PBEsol, and then, with r²SCAN, the best at each charge that the defect held. A relaxation stops, often at its first step in the second functional, once it is predicted to gain under 4 meV more in the first or 8 meV in the second (16 after its first step), and that gain is counted. One that runs out of steps may have up to 50 meV left. The size correction (after Kumagai and Oba) uses a static permittivity of 11.9 to 12.6 by axis. Of the structures in PBEsol, 16 began from random distortions, at charges of +1 and −1, and four of these came to no usable end. Where PBEsol left other forms near the best there, the lowest few were relaxed in r²SCAN too. Last, three in PBEsol began from the best structure of a nearby charge. That stage found no clearly lower state that is counted.", "Only the nearest neighbours are listed, so longer bonds may be left out.", "Every value leaves out spin–orbit coupling, which in r²SCAN hardly changes the host's gap.", "The host was relaxed with its symmetry kept. On a coarser k-mesh that both codes took, VASP's gap with the supercell's PAW files differs from our DFT code's in HSE06 by +0.007 eV (+0.1%), and in DD-RSH-CAM by +0.024 eV (+0.3%).", "DD-RSH-CAM's share of exact exchange comes from the electronic permittivity in r²SCAN, and wasn't made self-consistent. Fitted to the screening in the random-phase approximation on r²SCAN's bands, its inverse range is 1.47 Å⁻¹.", "The search can still miss a lower structure. In 91 settled defects of a random sample, twelve further random starting structures at each charge that they held lowered the least energy at some Fermi level by over 0.1 eV in 11, in r²SCAN's first supercell. The median of those falls was 0.4 eV (17% of the gap), and the largest 1.9 eV. Counting unstable charges too, 27 of 424 states fell by over 0.1 eV. This record's values include no such further random structures.", "To scale any error here, 0.1 eV is 1.6% of this crystal's gap in HSE06. The tests and other runs of ours that the methods' notes cite mostly used earlier builds of the programs."], "on r²SCAN": ["Aligned by the mean electrostatic potential, HSE06's valence-band top lies 0.82 eV below r²SCAN's, and its conduction-band bottom 0.40 eV above r²SCAN's, whose gap is 5.23 eV with the supercell's settings. Unless it is said below, a deep level stays put while those edges move, so its depth changes by that edge's shift.", "With r²SCAN, VASP also relaxed the states that are stable or nearly so in a larger supercell, of 252 atoms whose images lie 14.5 Å apart, and corrected them likewise. That changed their energies by +0.01 eV at +1, −0.01 eV at 0 with the electron trapped and +0.01 eV at −1. The results include those changes, while the structures and the relaxation that follows a capture are the first cell's. Any other charge takes the change of the nearest one that was repeated without a trapped carrier. Counting from the valence-band top, the first cell alone gave (+1/0) at 5.31 eV; (0/−1) at 5.50 eV.", "At the level (+1/0) the electron is localised on a single Zr (one with 1 F and 7 O neighbours). Its energy is taken from the orbital that it fills, in the distorted cell with that orbital empty, since r²SCAN would spread it out, and moves with the conduction-band bottom from r²SCAN to HSE06. The level (0/−1) isn't settled, since if the localised electron comes out too deep, it comes out too near the conduction band. The crossing (+1/−1) doesn't depend on that, and lies 5.40 eV above the valence-band top.", "At a charge of +1, it has 1 Si at 1.68 Å and 2 Zr at 2.30 to 2.51 Å, where O had 1 Si at 1.62 Å and 2 Zr at 2.14 to 2.27 Å. At a charge of −1, it has 2 Zr at 2.09 to 2.24 Å and 2 O at 2.42 to 2.48 Å, where O had 1 Si at 1.62 Å, 2 Zr at 2.14 to 2.27 Å and 2 O at 2.44 to 2.50 Å (of which 1 Si is now 2.75 Å away), and one Si atom has moved 1.1 Å away from the defect's site. At a charge of 0 the defect has the localised electron. 86% of its orbital is on one Zr. The Zr's 7 bonds to O, of 2.04 to 2.30 Å, lengthen by between 0.03 and 0.10 Å, and its bond to F, of 2.30 Å, shortens by 0.01 Å.", "At a charge of 0 the defect can capture a hole from the valence-band top, which frees 5.28 eV. The atoms then move, by 1.2 amu^½ Å in mass-weighted distance, and give 0.82 eV to phonons, so the emission peaks at 4.47 eV. Of that relaxation, 0.33 eV is the correction for the cell's size, mostly for the ions' polarisation beyond it. The motion and its forces are only those within the cell. By the forces that set off that motion, the phonons' mean energy is 92 meV, and so the Huang–Rhys factor is 8.9. That makes the band 0.64 eV wide at half its height in the cold, and 0.66 eV at 300 K. The two states' parabolas cross 6.1 eV up, which is the classical barrier to capture without light. Any error in HSE06's gap passes into these energies. Stiff modes rule the phonons' mean energy, so the Huang–Rhys factor is a lower bound. The hole is taken from its band's edge, though by this method it first traps itself in this crystal, by 0.32 eV, which would lower the zero-phonon line by as much. In our tests of an earlier version of this method in GaN, emission peaks were 0.15 to 0.9 eV too low, or 4 to 26% of its gap.", "By this method an electron also traps itself in the perfect crystal, by 0.57 eV, so no more than the rest of its depth binds it to the defect.", "These numbers aren't settled, and are only for information. Counted from the valence-band top, the runs put the level (0/−1) at 5.52 eV.", "F₂ and O₂ are taken as no richer than at 1000 K and 1 bar, and all else is at 0 K. With the Fermi level less than 3.31 eV above the valence-band top its energy is below zero, so it would form until it had pushed the Fermi level back.", "The charge 0 is stable by only 0.12 eV, which is within this method's error, so it may not be stable at all. HSE06 often makes so wide a gap too narrow, by a few tenths of an eV or, in the widest, by over 2 eV, so levels may lie further from one edge or both than is given, and one just inside the true gap may be missed. The edges' error also passes into the formation energies of charged states, and of those with a shallow or localised carrier.", "The chemical potentials rest on energies at 0 K in r²SCAN, by our DFT code, of the elements, the host and any competing phases, each relaxed within its symmetry and searched for lower magnetic states in small cells. Those phases were picked from lists of known and predicted crystals by earlier calculations and learned potentials' estimates, so one may have been missed. Unmeasured cells that seem to be only the host with a little of the guest weren't counted.", "The formation energy depends only on the difference between the two chemical potentials, and other pairs may give the same.", "Between the charges +1 and −1 this F's Bader charge changes by only 0.11 e, so the carriers that make that difference probably lie mostly on the host's atoms."], "on HSE06": ["Our DFT code then relaxed the perfect cell and four of the defect's structures in HSE06, on the same lattice. The perfect cell's atoms moved by up to 0.01 Å, which gained 0.01 eV, and the defect's structures were given the same moves beforehand. The valence-band top and the gap of 6.46 eV are HSE06's by our DFT code for the crystal's own cell, whose atoms were relaxed likewise, but on a k-mesh and with its symmetry kept. That widened the gap by 0.01 eV.", "At each structure's end our DFT code searched for a lower electronic state, with the net spin free. The atoms were held in that search, so it can miss a state that is lower only once they have moved. For the states that count it found none more than 0.03 eV lower.", "With r²SCAN, VASP also relaxed the states that are stable or nearly so in a larger supercell, of 252 atoms whose images lie 14.5 Å apart, and corrected them likewise. That changed their energies by +0.01 eV at +1, −0.01 eV at 0 and +0.01 eV at −1. HSE06 wasn't run in that cell, and its energies at those charges are given the same changes. Any other charge takes the change of the nearest one that was repeated without a trapped carrier. Where its own electron is spread and not trapped, that state takes the change of the one without it.", "As the Fermi level rises through the gap, the defect's charge goes from +1 to −1. (+1/−1) lies 5.43 eV above the valence-band top and 1.02 eV below the conduction-band bottom. It takes more than one electron at once (negative U), and there the charge 0 lies 0.38 eV higher.", "Counting from the valence-band top, the study from r²SCAN's energies, in HSE06's gap of 6.45 eV on r²SCAN's structure, has (+1/0) at 5.28 eV; (0/−1) unsettled at 5.52 eV. That study's energy at a charge of 0 isn't plain r²SCAN's, whose self-interaction tends to spread a carrier. The trapped electron's energy is taken from its orbital, as calculated in the same structure without that carrier.", "At a charge of +1, it has 1 Si at 1.67 Å and 2 Zr at 2.32 to 2.53 Å, where O had 1 Si at 1.62 Å and 2 Zr at 2.14 to 2.27 Å. At a charge of −1, it has 2 Zr at 2.07 to 2.22 Å and 2 O at 2.39 to 2.50 Å, where O had 1 Si at 1.62 Å, 2 Zr at 2.14 to 2.27 Å and 2 O at 2.43 to 2.50 Å (of which 1 Si is now 2.78 Å away), and one Si atom has moved 1.1 Å away from the defect's site.", "The defect's own relaxation in HSE06 gained 0.01 eV at +1, 0.01 eV at 0 and 0.02 eV at −1. With self-interaction taken out, the study in r²SCAN traps an electron 1.16 eV from the conduction-band bottom, at a charge of 0. Methods can differ by half an eV or more on such a carrier, even on one structure.", "The following capture's numbers are only for information, and aren't settled, since one of its two states isn't counted as stable. At a charge of −1 the defect can capture a hole from the valence-band top, which frees 5.05 eV. The atoms then move, by 6.1 amu^½ Å in mass-weighted distance, and give 2.10 eV to phonons, so the emission peaks at 2.95 eV. Of that relaxation, 0.28 eV is the correction for the cell's size, mostly for the ions' polarisation beyond it. The motion and its forces are only those within the cell. Any error in HSE06's gap passes into these energies. So this capture's relaxation probably includes a step from one well to another, which one pair of parabolas doesn't describe, and no phonon energy, Huang–Rhys factor, barrier or width is given. This capture is at the level (0/−1), 5.05 eV above the valence-band top and 1.41 eV below the conduction-band bottom. That isn't among the levels above, since the state at a charge of 0 misses being stable by 0.38 eV where it comes nearest. In that state, with one unpaired electron and 75% of the atoms' spin on one Zr, it has 1 Si at 1.65 Å and 2 Zr at 2.31 to 2.50 Å, where O had 1 Si at 1.62 Å and 2 Zr at 2.14 to 2.27 Å.", "HSE06 often makes so wide a gap too narrow, by a few tenths of an eV or, in the widest, by over 2 eV, so levels may lie further from one edge or both than is given, and one just inside the true gap may be missed."], "on DD-RSH-CAM": ["Our DFT code then relaxed the perfect cell and four of the defect's structures in DD-RSH-CAM, on the same lattice. The perfect cell's atoms moved by up to 0.01 Å, which gained 0.12 eV, and the defect's structures were given the same moves beforehand. The valence-band top and the gap of 8.00 eV are DD-RSH-CAM's by our DFT code for the crystal's own cell, whose atoms were relaxed likewise, but on a k-mesh and with its symmetry kept. That narrowed the gap by 0.01 eV. DD-RSH-CAM's share of exact exchange falls from 100% at short range to 26% at long range, which is the inverse of the crystal's electronic permittivity, and is half way between at 0.3 Å. Where a band edge is made of d levels whose shell isn't full, DD-RSH-CAM's gap can be far too wide: by 1 to 3 eV in the monoxides from MnO to NiO (Liu et al., 2020, J. Phys.: Condens. Matter 32, 015502). In our tests it is 0.7 eV too wide in TiO₂, whose shell is empty, and in LiCoO₂, whose cobalt has no moment, it is 6.5 eV where HSE06 gives 4.2.", "At each structure's end our DFT code searched for a lower electronic state, with the net spin free. The atoms were held in that search, so it can miss a state that is lower only once they have moved. For the states that count it found none more than 0.03 eV lower.", "With r²SCAN, VASP also relaxed the states that are stable or nearly so in a larger supercell, of 252 atoms whose images lie 14.5 Å apart, and corrected them likewise. That changed their energies by +0.01 eV at +1, −0.01 eV at 0 and +0.01 eV at −1. DD-RSH-CAM wasn't run in that cell, and its energies at those charges are given the same changes. Any other charge takes the change of the nearest one that was repeated without a trapped carrier. Where its own electron is spread and not trapped, that state takes the change of the one without it.", "As the Fermi level rises through the gap, the defect's charge goes from +1 to −1. (+1/−1) lies 6.56 eV above the valence-band top and 1.44 eV below the conduction-band bottom. It takes more than one electron at once (negative U), and there the charge 0 lies 0.12 eV higher.", "Counting from the valence-band top, the study from r²SCAN's energies, in HSE06's gap of 6.4 eV, has (+1/0) at 5.28 eV; (0/−1) unsettled at 5.52 eV. That puts (+1/0) 1.16 eV below HSE06's conduction-band bottom. That study's energy at a charge of 0 isn't plain r²SCAN's, whose self-interaction tends to spread a carrier. The trapped electron's energy is taken from its orbital, as calculated in the same structure without that carrier.", "At a charge of +1, it has 1 Si at 1.65 Å and 1 Zr at 2.34 Å, where O had 1 Si at 1.62 Å and 2 Zr at 2.15 to 2.27 Å (of which 1 Zr is now 2.54 Å away). At a charge of −1, it has 2 Zr at 2.07 to 2.20 Å and 2 O at 2.39 to 2.49 Å, where O had 1 Si at 1.62 Å, 2 Zr at 2.15 to 2.27 Å and 2 O at 2.41 to 2.50 Å (of which 1 Si is now 2.81 Å away), and one Si atom has moved 1.1 Å away from the defect's site.", "The defect's own relaxation in DD-RSH-CAM gained 0.02 eV at +1, 0.02 eV at 0 and 0.06 eV at −1. With self-interaction taken out, the study in r²SCAN traps an electron 1.16 eV from the conduction-band bottom, at a charge of 0. Methods can differ by half an eV or more on such a carrier, even on one structure.", "The following capture's numbers are only for information, and aren't settled, since one of its two states isn't counted as stable. At a charge of −1 the defect can capture a hole from the valence-band top, which frees 6.44 eV. The atoms then move, by 6.2 amu^½ Å in mass-weighted distance, and give 2.58 eV to phonons, so the emission peaks at 3.86 eV. Of that relaxation, 0.28 eV is the correction for the cell's size, mostly for the ions' polarisation beyond it. The motion and its forces are only those within the cell. By the forces that set off that motion, the phonons' mean energy is 72 meV, and so the Huang–Rhys factor is 36. That makes the band 1.02 eV wide at half its height in the cold, and 1.08 eV at 300 K. The two states' parabolas cross 1.4 eV up, which is the classical barrier to capture without light. Any error in DD-RSH-CAM's gap passes into these energies. This capture is at the level (0/−1), 6.44 eV above the valence-band top and 1.56 eV below the conduction-band bottom. That isn't among the levels above, since the state at a charge of 0 misses being stable by 0.12 eV where it comes nearest. In that state, with one unpaired electron and 77% of the atoms' spin on one Zr, it has 1 Si at 1.63 Å and 1 Zr at 2.33 Å, where O had 1 Si at 1.62 Å and 2 Zr at 2.15 to 2.27 Å (of which 1 Zr is now 2.51 Å away)."]}, "run_times": ["HSE06 single point, with a search for lower states, in our DFT code, 2 runs (96 atoms): 587 to 880 s each on 8 vCPUs (AMD EPYC, Intel Xeon).", "HSE06 relaxation, with a search for lower states, in our DFT code, 5 runs (96 atoms): 360 to 1,326 s each on 8 vCPUs (Intel Xeon).", "HSE06 band edges of the host in our DFT code (12 atoms): 14 s on 16 vCPUs (AMD EPYC).", "HSE06 relaxation of the host's own cell in our DFT code (12 atoms): 37 s on 8 vCPUs (Intel Xeon).", "HSE06 band edges of the host in our DFT code (12 atoms): 145 s on 8 vCPUs (Intel Xeon).", "DD-RSH-CAM single point, with a search for lower states, in our DFT code, 2 runs (96 atoms): 687 to 1,802 s each on 8 vCPUs (AMD EPYC, Intel Xeon).", "DD-RSH-CAM relaxation, with a search for lower states, in our DFT code, 5 runs (96 atoms): 1,543 to 4,187 s each on 8 vCPUs (Intel Xeon).", "DD-RSH-CAM band edges of the host in our DFT code (12 atoms): 18 s on 16 vCPUs (AMD EPYC).", "DD-RSH-CAM relaxation of the host's own cell in our DFT code (12 atoms): 68 s on 8 vCPUs (AMD EPYC).", "DD-RSH-CAM band edges of the host in our DFT code (12 atoms): 216 s on 8 vCPUs (Intel Xeon).", "HSE06 single point of a reference in our DFT code, 2 runs (2 atoms): 5 to 10 s each on 8 vCPUs (AMD EPYC).", "r²SCAN single point, with a search for lower states, in our DFT code, 4 runs (96 atoms): 87 to 133 s each on 8 vCPUs (Intel Xeon).", "r²SCAN single point of a reference in our DFT code, 2 runs (2 atoms): 5 to 12 s each on 8 vCPUs (AMD EPYC)."]}